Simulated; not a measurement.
{"formula": "NbN", "space_group": "Fm-3m", "property": "core-level binding energy in X-ray photoemission", "of": {"line": "N 1s"}, "method": {"name": "HSE06 without the valence electrons' spin–orbit coupling, with a core electron lifted to the Fermi level on one atom in a supercell of 32 atoms, and the valence electrons relaxed (ΔSCF)", "program": "dft", "known_error": "In our tests without moments, this calculation in HSE06 missed 25 measured lines of B to Ti by 0.45 eV on average, mostly on the low side."}, "notes": ["The energies are the calculation's own, with no measured line to set their scale. In the supercell, the DFT code's search for a lower state of the electrons was off. Satellites, vibrations and surfaces are left out.", "The remaining notes are on the crystal's structure and ground state.", "A real form can lie above another if it is made at high pressure or temperature. DFT can also misrank two forms, as r²SCAN puts rutile above anatase, and hcp Co above bcc."], "caution": "The crystal's structure or ground state is in some doubt; see the notes after the results.", "values": {"binding_energy_from_the_fermi_level_eV": 397.43, "counted_from": "the Fermi level"}, "structure": {"cell": {"a": 4.411}, "sites": [["Nb", "4a", 0, 0, 0], ["N", "4b", 0.5, 0.5, 0.5]], "relaxed_in": "r²SCAN", "starting_structure": "a measured one from the Crystallography Open Database"}, "ground_state": {"method": "r²SCAN", "program": "dft", "energy_above_hull_meV_per_atom": 231, "magnetic_order": "none"}, "notes_on_the_results": {"notes": ["The same calculation in plain r²SCAN gives 397.80 eV. Part of that difference is the core's own, and alike in all of the element's crystals.", "The remaining notes are on the crystal's structure and ground state.", "The crystal lies 231 meV per atom above another structure of this formula, one built by analogy with a form of TaN, in space group P-62m.", "Another structure of this formula, one from the Materials Project in space group P-6m2, lies 225 meV per atom below the crystal."]}, "run_times": {"this_property": ["HSE06 single point (2 atoms, 1,024 k-points): 14 s on 16 vCPUs (AMD EPYC).", "HSE06 ΔSCF core-level binding energy from a ground state and a spin-polarised core-hole run (32 atoms, 4×4×4 k-mesh): 3.4 min on 16 vCPUs (AMD EPYC).", "r²SCAN single point (2 atoms, 1,024 k-points): 8 s on 4 vCPUs (Intel Xeon).", "r²SCAN ΔSCF core-level binding energy from a ground state and a spin-polarised core-hole run (32 atoms, 4×4×4 k-mesh): 13 s on 16 vCPUs (AMD EPYC).", "Together these used 62 vCPU-minutes."]}}